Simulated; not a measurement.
{"series": "dissociative adsorption, as the reaction changes (crystal: Si; face: (001)-2×1; cover of the other sites: H; a guest atom: with one Ge atom in the nearest like top site that isn't bonded to the site; at the two atoms of one dimer (bare Si and bare Si))", "what_changes": "the reaction", "about": "These values are gathered from the members' own records, and the series may have further members that aren't given here. A pair of members is compared in the methods that have both. The methods disagree on it if two put it in opposite orders, each by more than any stated margin, and it's otherwise too close to tell if one is within that margin. Signs are counted likewise. A percentage is null where the mean size is within the margin. Agreement between methods doesn't show that they're right.", "quantities": [{"quantity": "the barrier from the lowest earlier minimum on the surface to the saddle, in eV", "methods_and_checks": [{"for": ["B₂H₆(g) → BH₃* + BH₃(g)", "SiHCl₃(g) → SiHCl₂* + Cl*", "SiH₂Cl₂(g) → SiH₂Cl* + Cl*", "Si₂H₆(g) → SiH₃* + SiH₃*"], "about": "Plane-wave PAW DFT on slabs in the DFT code, with no zero-point terms. A learned potential proposed the structures, r²SCAN+rVV10 converged them, and any other method is a single point on those. This sort of step missed our check against measurements. Against 3 measured activation energies of hydrides' and HCl's sticking on Si(001) and Ge(001), with zero-point terms added and the lowest of our mechanisms for each, r²SCAN+rVV10 was off by 0.33 eV on average (98% of their mean size), and too low in each. On the same structures the error was 0.26 eV (77%) in HSE06-D3(BJ), 0.21 eV (62%) in rev-vdW-DF2, 0.19 eV (57%) in RPBE. An apparent activation energy of sticking is only a rough measure of the saddle's energy from the gas. RPBE has no dispersion term, so can put a state that dispersion binds, as it does a large adsorbed molecule, far too high. The methods' agreement is therefore also counted without it. A value “on a cluster” is a hybrid's on the slab, corrected to the named method on a cluster that is cut from it, and so isn't independent of that hybrid's."}, {"for": ["Ge₂H₆(g) → GeH₃* + GeH₃*"], "about": "Plane-wave PAW DFT on slabs in the DFT code, with no zero-point terms. A learned potential proposed the structures, r²SCAN+rVV10 converged them, and any other method is a single point on those. This sort of step missed our check against measurements. Against 3 measured activation energies of hydrides' and HCl's sticking on Si(001) and Ge(001), with zero-point terms added and the lowest of our mechanisms for each, r²SCAN+rVV10 was off by 0.33 eV on average (98% of their mean size), and too low in each. On the same structures the error was 0.26 eV (77%) in HSE06-D3(BJ), 0.21 eV (62%) in rev-vdW-DF2, 0.19 eV (57%) in RPBE. An apparent activation energy of sticking is only a rough measure of the saddle's energy from the gas. RPBE has no dispersion term, so can put a state that dispersion binds, as it does a large adsorbed molecule, far too high. The methods' agreement is therefore also counted without it."}], "members": [{"member": "B₂H₆(g) → BH₃* + BH₃(g)", "note": "Only a part of the step has a saddle."}, {"member": "Ge₂H₆(g) → GeH₃* + GeH₃*", "note": "No path was found."}, {"member": "SiHCl₃(g) → SiHCl₂* + Cl*", "r²SCAN+rVV10": 0.18, "HSE06-D3(BJ)": 0.14, "rev-vdW-DF2": 0.19, "RPBE": 0.29, "ωB97M-V on a cluster": 0.21}, {"member": "SiH₂Cl₂(g) → SiH₂Cl* + Cl*", "r²SCAN+rVV10": 0.05, "CCSD(T) on a cluster": 0.12, "HSE06-D3(BJ)": 0.01, "rev-vdW-DF2": 0.08, "RPBE": 0.07, "ωB97M-V on a cluster": 0.1}, {"member": "Si₂H₆(g) → SiH₃* + SiH₃*", "r²SCAN+rVV10": 0.4, "CCSD(T) on a cluster": 0.45, "HSE06-D3(BJ)": 0.31, "rev-vdW-DF2": 0.4, "RPBE": 0.66, "ωB97M-V on a cluster": 0.39}], "agreement": {"margin": 0.03, "all methods but RPBE and ωB97M-V on a cluster and CCSD(T) on a cluster": {"on_each_member's_sign": {"agree": 2, "disagree": 0, "too_close_to_tell": 1}, "on_each_pair's_order": {"agree": 3, "disagree": 0}}, "all methods": {"on_each_member's_sign": {"agree": 2, "disagree": 0, "too_close_to_tell": 1}, "on_each_pair's_order": {"agree": 3, "disagree": 0}}, "HSE06-D3(BJ) against r²SCAN+rVV10": {"on_each_member's_sign": {"agree": 2, "disagree": 0, "too_close_to_tell": 1}, "on_each_pair's_order": {"agree": 3, "disagree": 0}, "mean_difference": -0.0567, "mean_absolute_difference_as_percent_of_the_mean_size": 27.0, "mean_absolute_difference_in_changes_between_members_as_percent_of_their_mean_size": 14.3}, "rev-vdW-DF2 against r²SCAN+rVV10": {"on_each_member's_sign": {"agree": 3, "disagree": 0}, "on_each_pair's_order": {"agree": 3, "disagree": 0}, "mean_difference": 0.0133, "mean_absolute_difference_as_percent_of_the_mean_size": 6.3, "mean_absolute_difference_in_changes_between_members_as_percent_of_their_mean_size": 8.6}, "RPBE against r²SCAN+rVV10": {"on_each_member's_sign": {"agree": 3, "disagree": 0}, "on_each_pair's_order": {"agree": 3, "disagree": 0}, "mean_difference": 0.13, "mean_absolute_difference_as_percent_of_the_mean_size": 61.9, "mean_absolute_difference_in_changes_between_members_as_percent_of_their_mean_size": 68.6}, "ωB97M-V on a cluster against r²SCAN+rVV10": {"on_each_member's_sign": {"agree": 3, "disagree": 0}, "on_each_pair's_order": {"agree": 3, "disagree": 0}, "mean_difference": 0.0233, "mean_absolute_difference_as_percent_of_the_mean_size": 14.3, "mean_absolute_difference_in_changes_between_members_as_percent_of_their_mean_size": 17.1}, "CCSD(T) on a cluster against r²SCAN+rVV10": {"on_each_member's_sign": {"agree": 2, "disagree": 0}, "on_each_pair's_order": {"agree": 1, "disagree": 0}, "mean_difference": 0.06, "mean_absolute_difference_as_percent_of_the_mean_size": 26.7, "mean_absolute_difference_in_changes_between_members_as_percent_of_their_mean_size": 5.7}}}, {"quantity": "the largest rise on the whole way from the reactants to the products, any desorption included, in eV", "methods_and_checks": [{"for": ["B₂H₆(g) → BH₃* + BH₃(g)", "SiHCl₃(g) → SiHCl₂* + Cl*", "SiH₂Cl₂(g) → SiH₂Cl* + Cl*", "Si₂H₆(g) → SiH₃* + SiH₃*"], "about": "Plane-wave PAW DFT on slabs in the DFT code, with no zero-point terms. A learned potential proposed the structures, r²SCAN+rVV10 converged them, and any other method is a single point on those. This sort of step missed our check against measurements. Against 3 measured activation energies of hydrides' and HCl's sticking on Si(001) and Ge(001), with zero-point terms added and the lowest of our mechanisms for each, r²SCAN+rVV10 was off by 0.33 eV on average (98% of their mean size), and too low in each. On the same structures the error was 0.26 eV (77%) in HSE06-D3(BJ), 0.21 eV (62%) in rev-vdW-DF2, 0.19 eV (57%) in RPBE. An apparent activation energy of sticking is only a rough measure of the saddle's energy from the gas. RPBE has no dispersion term, so can put a state that dispersion binds, as it does a large adsorbed molecule, far too high. The methods' agreement is therefore also counted without it. A value “on a cluster” is a hybrid's on the slab, corrected to the named method on a cluster that is cut from it, and so isn't independent of that hybrid's."}, {"for": ["Ge₂H₆(g) → GeH₃* + GeH₃*"], "about": "Plane-wave PAW DFT on slabs in the DFT code, with no zero-point terms. A learned potential proposed the structures, r²SCAN+rVV10 converged them, and any other method is a single point on those. This sort of step missed our check against measurements. Against 3 measured activation energies of hydrides' and HCl's sticking on Si(001) and Ge(001), with zero-point terms added and the lowest of our mechanisms for each, r²SCAN+rVV10 was off by 0.33 eV on average (98% of their mean size), and too low in each. On the same structures the error was 0.26 eV (77%) in HSE06-D3(BJ), 0.21 eV (62%) in rev-vdW-DF2, 0.19 eV (57%) in RPBE. An apparent activation energy of sticking is only a rough measure of the saddle's energy from the gas. RPBE has no dispersion term, so can put a state that dispersion binds, as it does a large adsorbed molecule, far too high. The methods' agreement is therefore also counted without it."}], "members": [{"member": "B₂H₆(g) → BH₃* + BH₃(g)", "r²SCAN+rVV10": 0.59, "CCSD(T) on a cluster": 0.42, "HSE06-D3(BJ)": 0.64, "rev-vdW-DF2": 0.56, "RPBE": 0.33, "ωB97M-V on a cluster": 0.45}, {"member": "Ge₂H₆(g) → GeH₃* + GeH₃*", "note": "No path was found."}, {"member": "SiHCl₃(g) → SiHCl₂* + Cl*", "r²SCAN+rVV10": 0.18, "HSE06-D3(BJ)": 0.14, "rev-vdW-DF2": 0.19, "RPBE": 0.43, "ωB97M-V on a cluster": 0.21}, {"member": "SiH₂Cl₂(g) → SiH₂Cl* + Cl*", "r²SCAN+rVV10": 0.05, "CCSD(T) on a cluster": 0.12, "HSE06-D3(BJ)": 0.01, "rev-vdW-DF2": 0.08, "RPBE": 0.19, "ωB97M-V on a cluster": 0.1}, {"member": "Si₂H₆(g) → SiH₃* + SiH₃*", "r²SCAN+rVV10": 0.4, "CCSD(T) on a cluster": 0.45, "HSE06-D3(BJ)": 0.31, "rev-vdW-DF2": 0.4, "RPBE": 0.83, "ωB97M-V on a cluster": 0.39}], "agreement": {"margin": 0.03, "all methods but CCSD(T) on a cluster and RPBE and ωB97M-V on a cluster": {"on_each_member's_sign": {"agree": 3, "disagree": 0, "too_close_to_tell": 1}, "on_each_pair's_order": {"agree": 6, "disagree": 0}}, "all methods": {"on_each_member's_sign": {"agree": 3, "disagree": 0, "too_close_to_tell": 1}, "on_each_pair's_order": {"agree": 4, "disagree": 2}}, "HSE06-D3(BJ) against r²SCAN+rVV10": {"on_each_member's_sign": {"agree": 3, "disagree": 0, "too_close_to_tell": 1}, "on_each_pair's_order": {"agree": 6, "disagree": 0}, "mean_difference": -0.03, "mean_absolute_difference_as_percent_of_the_mean_size": 18.0, "mean_absolute_difference_in_changes_between_members_as_percent_of_their_mean_size": 22.8}, "rev-vdW-DF2 against r²SCAN+rVV10": {"on_each_member's_sign": {"agree": 4, "disagree": 0}, "on_each_pair's_order": {"agree": 6, "disagree": 0}, "mean_difference": 0.0025, "mean_absolute_difference_as_percent_of_the_mean_size": 5.7, "mean_absolute_difference_in_changes_between_members_as_percent_of_their_mean_size": 10.3}, "RPBE against r²SCAN+rVV10": {"on_each_member's_sign": {"agree": 4, "disagree": 0}, "on_each_pair's_order": {"agree": 4, "disagree": 2}, "mean_difference": 0.14, "mean_absolute_difference_as_percent_of_the_mean_size": 88.5, "mean_absolute_difference_in_changes_between_members_as_percent_of_their_mean_size": 118.5}, "ωB97M-V on a cluster against r²SCAN+rVV10": {"on_each_member's_sign": {"agree": 4, "disagree": 0}, "on_each_pair's_order": {"agree": 6, "disagree": 0}, "mean_difference": -0.0175, "mean_absolute_difference_as_percent_of_the_mean_size": 18.9, "mean_absolute_difference_in_changes_between_members_as_percent_of_their_mean_size": 33.2}, "CCSD(T) on a cluster against r²SCAN+rVV10": {"on_each_member's_sign": {"agree": 3, "disagree": 0}, "on_each_pair's_order": {"agree": 2, "disagree": 0, "too_close_to_tell": 1}, "mean_difference": -0.0167, "mean_absolute_difference_as_percent_of_the_mean_size": 27.9, "mean_absolute_difference_in_changes_between_members_as_percent_of_their_mean_size": 44.4}}}, {"quantity": "the saddle's energy from the gas, in eV", "methods_and_checks": [{"for": ["B₂H₆(g) → BH₃* + BH₃(g)", "SiHCl₃(g) → SiHCl₂* + Cl*", "SiH₂Cl₂(g) → SiH₂Cl* + Cl*", "Si₂H₆(g) → SiH₃* + SiH₃*"], "about": "Plane-wave PAW DFT on slabs in the DFT code, with no zero-point terms. A learned potential proposed the structures, r²SCAN+rVV10 converged them, and any other method is a single point on those. This sort of step missed our check against measurements. Against 3 measured activation energies of hydrides' and HCl's sticking on Si(001) and Ge(001), with zero-point terms added and the lowest of our mechanisms for each, r²SCAN+rVV10 was off by 0.33 eV on average (98% of their mean size), and too low in each. On the same structures the error was 0.26 eV (77%) in HSE06-D3(BJ), 0.21 eV (62%) in rev-vdW-DF2, 0.19 eV (57%) in RPBE. An apparent activation energy of sticking is only a rough measure of the saddle's energy from the gas. RPBE has no dispersion term, so can put a state that dispersion binds, as it does a large adsorbed molecule, far too high. The methods' agreement is therefore also counted without it. A value “on a cluster” is a hybrid's on the slab, corrected to the named method on a cluster that is cut from it, and so isn't independent of that hybrid's."}, {"for": ["Ge₂H₆(g) → GeH₃* + GeH₃*"], "about": "Plane-wave PAW DFT on slabs in the DFT code, with no zero-point terms. A learned potential proposed the structures, r²SCAN+rVV10 converged them, and any other method is a single point on those. This sort of step missed our check against measurements. Against 3 measured activation energies of hydrides' and HCl's sticking on Si(001) and Ge(001), with zero-point terms added and the lowest of our mechanisms for each, r²SCAN+rVV10 was off by 0.33 eV on average (98% of their mean size), and too low in each. On the same structures the error was 0.26 eV (77%) in HSE06-D3(BJ), 0.21 eV (62%) in rev-vdW-DF2, 0.19 eV (57%) in RPBE. An apparent activation energy of sticking is only a rough measure of the saddle's energy from the gas. RPBE has no dispersion term, so can put a state that dispersion binds, as it does a large adsorbed molecule, far too high. The methods' agreement is therefore also counted without it."}], "members": [{"member": "B₂H₆(g) → BH₃* + BH₃(g)", "note": "Only a part of the step has a saddle."}, {"member": "Ge₂H₆(g) → GeH₃* + GeH₃*", "note": "No path was found."}, {"member": "SiHCl₃(g) → SiHCl₂* + Cl*", "r²SCAN+rVV10": -0.18, "HSE06-D3(BJ)": -0.39, "rev-vdW-DF2": -0.18, "RPBE": 0.43, "ωB97M-V on a cluster": -0.29}, {"member": "SiH₂Cl₂(g) → SiH₂Cl* + Cl*", "r²SCAN+rVV10": -0.34, "CCSD(T) on a cluster": -0.28, "HSE06-D3(BJ)": -0.52, "rev-vdW-DF2": -0.32, "RPBE": 0.19, "ωB97M-V on a cluster": -0.43}, {"member": "Si₂H₆(g) → SiH₃* + SiH₃*", "r²SCAN+rVV10": -0.02, "CCSD(T) on a cluster": 0.03, "HSE06-D3(BJ)": -0.28, "rev-vdW-DF2": -0.02, "RPBE": 0.83, "ωB97M-V on a cluster": -0.14}], "agreement": {"margin": 0.03, "all methods but RPBE and ωB97M-V on a cluster and CCSD(T) on a cluster": {"on_each_member's_sign": {"agree": 2, "disagree": 0, "too_close_to_tell": 1}, "on_each_pair's_order": {"agree": 3, "disagree": 0}}, "all methods": {"on_each_member's_sign": {"agree": 0, "disagree": 3}, "on_each_pair's_order": {"agree": 3, "disagree": 0}}, "HSE06-D3(BJ) against r²SCAN+rVV10": {"on_each_member's_sign": {"agree": 2, "disagree": 0, "too_close_to_tell": 1}, "on_each_pair's_order": {"agree": 3, "disagree": 0}, "mean_difference": -0.217, "mean_absolute_difference_as_percent_of_the_mean_size": 120.4, "mean_absolute_difference_in_changes_between_members_as_percent_of_their_mean_size": 25.0}, "rev-vdW-DF2 against r²SCAN+rVV10": {"on_each_member's_sign": {"agree": 2, "disagree": 0, "too_close_to_tell": 1}, "on_each_pair's_order": {"agree": 3, "disagree": 0}, "mean_difference": 0.00667, "mean_absolute_difference_as_percent_of_the_mean_size": 3.7, "mean_absolute_difference_in_changes_between_members_as_percent_of_their_mean_size": 6.3}, "RPBE against r²SCAN+rVV10": {"on_each_member's_sign": {"agree": 0, "disagree": 2, "too_close_to_tell": 1}, "on_each_pair's_order": {"agree": 3, "disagree": 0}, "mean_difference": 0.663, "mean_absolute_difference_as_percent_of_the_mean_size": 368.5, "mean_absolute_difference_in_changes_between_members_as_percent_of_their_mean_size": 100.0}, "ωB97M-V on a cluster against r²SCAN+rVV10": {"on_each_member's_sign": {"agree": 2, "disagree": 0, "too_close_to_tell": 1}, "on_each_pair's_order": {"agree": 3, "disagree": 0}, "mean_difference": -0.107, "mean_absolute_difference_as_percent_of_the_mean_size": 59.3, "mean_absolute_difference_in_changes_between_members_as_percent_of_their_mean_size": 9.4}, "CCSD(T) on a cluster against r²SCAN+rVV10": {"on_each_member's_sign": {"agree": 1, "disagree": 0, "too_close_to_tell": 1}, "on_each_pair's_order": {"agree": 1, "disagree": 0}, "mean_difference": 0.055, "mean_absolute_difference_as_percent_of_the_mean_size": 30.6, "mean_absolute_difference_in_changes_between_members_as_percent_of_their_mean_size": 3.1}}}, {"quantity": "the adsorption energy, in eV", "methods_and_checks": [{"for": ["B₂H₆(g) → BH₃* + BH₃(g)", "SiHCl₃(g) → SiHCl₂* + Cl*", "SiH₂Cl₂(g) → SiH₂Cl* + Cl*", "Si₂H₆(g) → SiH₃* + SiH₃*"], "about": "Plane-wave PAW DFT on slabs in the DFT code, with no zero-point terms. A learned potential proposed the structures, r²SCAN+rVV10 converged them, and any other method is a single point on those. This sort of step missed our check against measurements. Against 3 measured activation energies of hydrides' and HCl's sticking on Si(001) and Ge(001), with zero-point terms added and the lowest of our mechanisms for each, r²SCAN+rVV10 was off by 0.33 eV on average (98% of their mean size), and too low in each. On the same structures the error was 0.26 eV (77%) in HSE06-D3(BJ), 0.21 eV (62%) in rev-vdW-DF2, 0.19 eV (57%) in RPBE. An apparent activation energy of sticking is only a rough measure of the saddle's energy from the gas. RPBE has no dispersion term, so can put a state that dispersion binds, as it does a large adsorbed molecule, far too high. The methods' agreement is therefore also counted without it. A value “on a cluster” is a hybrid's on the slab, corrected to the named method on a cluster that is cut from it, and so isn't independent of that hybrid's."}, {"for": ["Ge₂H₆(g) → GeH₃* + GeH₃*"], "about": "Plane-wave PAW DFT on slabs in the DFT code, with no zero-point terms. A learned potential proposed the structures, r²SCAN+rVV10 converged them, and any other method is a single point on those. This sort of step missed our check against measurements. Against 3 measured activation energies of hydrides' and HCl's sticking on Si(001) and Ge(001), with zero-point terms added and the lowest of our mechanisms for each, r²SCAN+rVV10 was off by 0.33 eV on average (98% of their mean size), and too low in each. On the same structures the error was 0.26 eV (77%) in HSE06-D3(BJ), 0.21 eV (62%) in rev-vdW-DF2, 0.19 eV (57%) in RPBE. An apparent activation energy of sticking is only a rough measure of the saddle's energy from the gas. RPBE has no dispersion term, so can put a state that dispersion binds, as it does a large adsorbed molecule, far too high. The methods' agreement is therefore also counted without it."}], "members": [{"member": "B₂H₆(g) → BH₃* + BH₃(g)", "r²SCAN+rVV10": -0.27, "CCSD(T) on a cluster": -0.2, "HSE06-D3(BJ)": -0.36, "rev-vdW-DF2": -0.27, "RPBE": 0.12, "ωB97M-V on a cluster": -0.31}, {"member": "Ge₂H₆(g) → GeH₃* + GeH₃*", "r²SCAN+rVV10": -0.53, "HSE06-D3(BJ)": -0.72, "rev-vdW-DF2": -0.52, "RPBE": 0.23}, {"member": "SiHCl₃(g) → SiHCl₂* + Cl*", "r²SCAN+rVV10": -0.37, "HSE06-D3(BJ)": -0.53, "rev-vdW-DF2": -0.38, "RPBE": 0.14, "ωB97M-V on a cluster": -0.5}, {"member": "SiH₂Cl₂(g) → SiH₂Cl* + Cl*", "r²SCAN+rVV10": -0.39, "CCSD(T) on a cluster": -0.39, "HSE06-D3(BJ)": -0.54, "rev-vdW-DF2": -0.39, "RPBE": 0.13, "ωB97M-V on a cluster": -0.53}, {"member": "Si₂H₆(g) → SiH₃* + SiH₃*", "r²SCAN+rVV10": -0.42, "CCSD(T) on a cluster": -0.42, "HSE06-D3(BJ)": -0.59, "rev-vdW-DF2": -0.42, "RPBE": 0.17, "ωB97M-V on a cluster": -0.52}], "agreement": {"margin": 0.03, "all methods but CCSD(T) on a cluster and RPBE and ωB97M-V on a cluster": {"on_each_member's_sign": {"agree": 5, "disagree": 0}, "on_each_pair's_order": {"agree": 8, "disagree": 0, "too_close_to_tell": 2}}, "all methods": {"on_each_member's_sign": {"agree": 0, "disagree": 5}, "on_each_pair's_order": {"agree": 0, "disagree": 6, "too_close_to_tell": 4}}, "HSE06-D3(BJ) against r²SCAN+rVV10": {"on_each_member's_sign": {"agree": 5, "disagree": 0}, "on_each_pair's_order": {"agree": 8, "disagree": 0, "too_close_to_tell": 2}, "mean_difference": -0.152, "mean_absolute_difference_as_percent_of_the_mean_size": 38.4, "mean_absolute_difference_in_changes_between_members_as_percent_of_their_mean_size": 38.6}, "rev-vdW-DF2 against r²SCAN+rVV10": {"on_each_member's_sign": {"agree": 5, "disagree": 0}, "on_each_pair's_order": {"agree": 8, "disagree": 0, "too_close_to_tell": 2}, "mean_difference": 0.0, "mean_absolute_difference_as_percent_of_the_mean_size": 1.0, "mean_absolute_difference_in_changes_between_members_as_percent_of_their_mean_size": 7.0}, "RPBE against r²SCAN+rVV10": {"on_each_member's_sign": {"agree": 0, "disagree": 5}, "on_each_pair's_order": {"agree": 0, "disagree": 5, "too_close_to_tell": 5}, "mean_difference": 0.554, "mean_absolute_difference_as_percent_of_the_mean_size": 139.9, "mean_absolute_difference_in_changes_between_members_as_percent_of_their_mean_size": 143.9}, "ωB97M-V on a cluster against r²SCAN+rVV10": {"on_each_member's_sign": {"agree": 4, "disagree": 0}, "on_each_pair's_order": {"agree": 3, "disagree": 0, "too_close_to_tell": 3}, "mean_difference": -0.103, "mean_absolute_difference_as_percent_of_the_mean_size": 28.3, "mean_absolute_difference_in_changes_between_members_as_percent_of_their_mean_size": 70.2}, "CCSD(T) on a cluster against r²SCAN+rVV10": {"on_each_member's_sign": {"agree": 3, "disagree": 0}, "on_each_pair's_order": {"agree": 2, "disagree": 0, "too_close_to_tell": 1}, "mean_difference": 0.0233, "mean_absolute_difference_as_percent_of_the_mean_size": 6.5, "mean_absolute_difference_in_changes_between_members_as_percent_of_their_mean_size": 46.7}}}, {"quantity": "the reaction energy, in eV", "methods_and_checks": [{"for": ["B₂H₆(g) → BH₃* + BH₃(g)", "SiHCl₃(g) → SiHCl₂* + Cl*", "SiH₂Cl₂(g) → SiH₂Cl* + Cl*", "Si₂H₆(g) → SiH₃* + SiH₃*"], "about": "Plane-wave PAW DFT on slabs in the DFT code, with no zero-point terms. A learned potential proposed the structures, r²SCAN+rVV10 converged them, and any other method is a single point on those. This sort of step missed our check against measurements. Against 3 measured activation energies of hydrides' and HCl's sticking on Si(001) and Ge(001), with zero-point terms added and the lowest of our mechanisms for each, r²SCAN+rVV10 was off by 0.33 eV on average (98% of their mean size), and too low in each. On the same structures the error was 0.26 eV (77%) in HSE06-D3(BJ), 0.21 eV (62%) in rev-vdW-DF2, 0.19 eV (57%) in RPBE. An apparent activation energy of sticking is only a rough measure of the saddle's energy from the gas. RPBE has no dispersion term, so can put a state that dispersion binds, as it does a large adsorbed molecule, far too high. The methods' agreement is therefore also counted without it. A value “on a cluster” is a hybrid's on the slab, corrected to the named method on a cluster that is cut from it, and so isn't independent of that hybrid's."}, {"for": ["Ge₂H₆(g) → GeH₃* + GeH₃*"], "about": "Plane-wave PAW DFT on slabs in the DFT code, with no zero-point terms. A learned potential proposed the structures, r²SCAN+rVV10 converged them, and any other method is a single point on those. This sort of step missed our check against measurements. Against 3 measured activation energies of hydrides' and HCl's sticking on Si(001) and Ge(001), with zero-point terms added and the lowest of our mechanisms for each, r²SCAN+rVV10 was off by 0.33 eV on average (98% of their mean size), and too low in each. On the same structures the error was 0.26 eV (77%) in HSE06-D3(BJ), 0.21 eV (62%) in rev-vdW-DF2, 0.19 eV (57%) in RPBE. An apparent activation energy of sticking is only a rough measure of the saddle's energy from the gas. RPBE has no dispersion term, so can put a state that dispersion binds, as it does a large adsorbed molecule, far too high. The methods' agreement is therefore also counted without it."}], "members": [{"member": "B₂H₆(g) → BH₃* + BH₃(g)", "r²SCAN+rVV10": -0.14, "CCSD(T) on a cluster": -0.14, "HSE06-D3(BJ)": -0.09, "rev-vdW-DF2": -0.01, "RPBE": 0.19, "ωB97M-V on a cluster": -0.19}, {"member": "Ge₂H₆(g) → GeH₃* + GeH₃*", "r²SCAN+rVV10": -2.68, "HSE06-D3(BJ)": -2.89, "rev-vdW-DF2": -2.48, "RPBE": -1.86}, {"member": "SiHCl₃(g) → SiHCl₂* + Cl*", "r²SCAN+rVV10": -2.49, "HSE06-D3(BJ)": -2.72, "rev-vdW-DF2": -2.34, "RPBE": -1.5}, {"member": "SiH₂Cl₂(g) → SiH₂Cl* + Cl*", "r²SCAN+rVV10": -2.42, "HSE06-D3(BJ)": -2.61, "rev-vdW-DF2": -2.26, "RPBE": -1.59}, {"member": "Si₂H₆(g) → SiH₃* + SiH₃*", "r²SCAN+rVV10": -2.69, "CCSD(T) on a cluster": -2.76, "HSE06-D3(BJ)": -2.88, "rev-vdW-DF2": -2.5, "RPBE": -1.89, "ωB97M-V on a cluster": -2.79}], "agreement": {"margin": 0.03, "all methods but CCSD(T) on a cluster and RPBE and ωB97M-V on a cluster": {"on_each_member's_sign": {"agree": 4, "disagree": 0, "too_close_to_tell": 1}, "on_each_pair's_order": {"agree": 9, "disagree": 0, "too_close_to_tell": 1}}, "all methods": {"on_each_member's_sign": {"agree": 4, "disagree": 1}, "on_each_pair's_order": {"agree": 8, "disagree": 1, "too_close_to_tell": 1}}, "HSE06-D3(BJ) against r²SCAN+rVV10": {"on_each_member's_sign": {"agree": 5, "disagree": 0}, "on_each_pair's_order": {"agree": 9, "disagree": 0, "too_close_to_tell": 1}, "mean_difference": -0.154, "mean_absolute_difference_as_percent_of_the_mean_size": 8.3, "mean_absolute_difference_in_changes_between_members_as_percent_of_their_mean_size": 10.8}, "rev-vdW-DF2 against r²SCAN+rVV10": {"on_each_member's_sign": {"agree": 4, "disagree": 0, "too_close_to_tell": 1}, "on_each_pair's_order": {"agree": 9, "disagree": 0, "too_close_to_tell": 1}, "mean_difference": 0.166, "mean_absolute_difference_as_percent_of_the_mean_size": 8.0, "mean_absolute_difference_in_changes_between_members_as_percent_of_their_mean_size": 3.4}, "RPBE against r²SCAN+rVV10": {"on_each_member's_sign": {"agree": 4, "disagree": 1}, "on_each_pair's_order": {"agree": 8, "disagree": 1, "too_close_to_tell": 1}, "mean_difference": 0.754, "mean_absolute_difference_as_percent_of_the_mean_size": 36.2, "mean_absolute_difference_in_changes_between_members_as_percent_of_their_mean_size": 25.2}, "CCSD(T) on a cluster against r²SCAN+rVV10": {"on_each_member's_sign": {"agree": 2, "disagree": 0}, "on_each_pair's_order": {"agree": 1, "disagree": 0}, "mean_difference": -0.035, "mean_absolute_difference_as_percent_of_the_mean_size": 2.5, "mean_absolute_difference_in_changes_between_members_as_percent_of_their_mean_size": 2.7}, "ωB97M-V on a cluster against r²SCAN+rVV10": {"on_each_member's_sign": {"agree": 2, "disagree": 0}, "on_each_pair's_order": {"agree": 1, "disagree": 0}, "mean_difference": -0.075, "mean_absolute_difference_as_percent_of_the_mean_size": 5.3, "mean_absolute_difference_in_changes_between_members_as_percent_of_their_mean_size": 2.0}}}]}